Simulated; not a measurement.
{"formula": "MgPt", "space_group": "Pm-3m", "property": "Bader charges", "method": {"name": "r²SCAN, with Bader's analysis of the density", "program": "our DFT code", "known_error": "In our tests on over 100 crystals, our DFT code's and VASP's mean charges of an element differed by 0.01 e in the median, and by about 0.3 e at most, in perchlorates, where our DFT code's match a calculation with all the electrons."}, "notes": ["A Bader charge is not an oxidation state: in a salt it's usually smaller, and in an alloy it also counts how the atoms share the space.", "Our own script averages the atoms' charges, and gives any maximum of the density on a bond between two like atoms of a non-metal or metalloid to those atoms.", "Electrons between the atoms, as in an electride, count as an atom's unless the density has a maximum there.", "The values leave out spin–orbit coupling."], "structure": {"cell": {"a": 3.137}, "sites": [["Mg", "1a", 0, 0, 0], ["Pt", "1b", 0.5, 0.5, 0.5]], "relaxed_in": "r²SCAN", "starting_structure": "a calculated one from the Open Quantum Materials Database"}, "values": {"mean_charges_e": {"Mg": 1.63, "Pt": -1.63}, "mean_basin_volumes_Å3": {"Mg": 5.0, "Pt": 25.8}}, "ground_state": {"method": "r²SCAN", "program": "our DFT code", "energy_above_hull_meV_per_atom": 31, "magnetic_order": "none"}, "notes_on_the_results": {"notes": ["The remaining notes are on the crystal's structure and ground state.", "The crystal lies 31 meV per atom above another structure of this formula, one built by analogy with a form of PtZn, in space group P4/mmm."]}, "run_times": {"this_property": ["Our DFT code, r²SCAN single point with Bader charges (2 atoms, 6,912 k-points): 6 s on 4 vCPUs (Intel Xeon)."]}}